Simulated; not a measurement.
{"material": "VB on β-Ga₂O₃(010)", "family": "contacts to zinc oxide and gallium oxide", "design": {"semiconductor": "beta-Ga2O3", "face": "(010)", "contact": "VB"}, "name": "VB on β-Ga₂O₃(010)", "semiconductor": "beta-Ga2O3", "semiconductor_face": "(010)", "contact": "VB", "contact_structure": "relaxed from COD 2107291", "contact_space_group": "Cmcm", "spin": "none, so any magnetic order is left out", "terminating_element": null, "segregated_element": null, "method": "Periodic cells of alternating semiconductor and contact, each with two interfaces and its own orientation of the contact, which takes the strain. The learned potential PET-MAD chose each cell's endings and arrangement. The DFT code then relaxed all but the semiconductor's middle in r²SCAN (PAW, 480 eV). A barrier joins r²SCAN's Fermi level to the bulk's HSE06 band edges through the electrostatic potential in that middle. It and the interface energy are means of the cell's two interfaces. The interface energy is against the bulk semiconductor and the strained contact, whose strain energy is the learned potential's, at the chemical potentials given, which are in the middle of any range that is left free, and against the pure element for any added atoms. That with no reservoir has each cell at the potentials that favour it least, of those that the two crystals allow. A relaxation has settled once its forces are under 0.12 eV/Å and the next step promises under 0.03 eV, or once they are under 0.35 eV/Å and two steps have gained under 0.03 eV.", "check_against_measurements": {"summary": "This method failed its comparison with measurements on such contacts. Against published electron barriers of 28 contacts on ZnO and β-Ga₂O₃, it was 0.57 eV off (root mean square), and 0.28 eV too low on average. The difference between two contacts was 0.75 eV off, which is worse than the 0.25 eV of predicting none, as it makes barriers vary with the metal far more than measured ones do. Compounds and interface energies are unchecked. That comparison came before the search was made to favour stoichiometric faces, and a rerun of most of its cases was still worse than predicting none. The calculated gaps of ZnO and β-Ga₂O₃ are only 2.50 and 4.19 eV, against a measured 3.35 (as quoted in Allen's thesis, University of Canterbury, 2008) and 4.88 (as quoted by Mock et al., Physical Review B 96, 245205, 2017), so hole barriers are probably too low. So these values are this method's, and aren't known to be a real contact's.", "properties": {}}, "notes": ["every interface is clean and at 0 K; the search lets the outer 3 to 4 Å of each crystal mix, which for a reactive metal can take up most or all of the contact, as that may be only 11 Å thick", "the search is short and can miss the lowest arrangement, and the barriers have no image lowering or band bending", "the k-mesh is shifted to leave out the zone's centre, so states at a band's very edge aren't sampled; a negative barrier means that the Fermi level lies in the band, and its size is rough", "in choosing the cells, any more or less O than a stoichiometric face has was priced at whichever end of the semiconductor's range of chemical potentials favours it least"], "caution": "Some of these results are doubtful; see the notes after them.", "electron_barrier_eV": 0.44, "hole_barrier_eV": 3.75, "hse06_band_gap_eV": 4.19, "interface_energy_J_per_m2": 2.65, "interface_energy_with_no_reservoir_J_per_m2": 2.72, "values_are": "means over the cells", "cells_without_a_result": 0, "barrier_standard_error_eV": 0.16, "barrier_standard_error_is": "from the 0.27 eV by which such a contact's cells usually scatter", "chemical_potentials_against_the_elements_eV": {"Ga": -2.61, "O": -1.74, "V": -0.92, "B": -0.92}, "cells": [{"contact_face": "(010)", "contact_strains_percent": [-1.7, -1.9], "area_angstrom2": 69.1, "formula": "B64Ga60O90V64", "electron_barrier_eV": 0.33, "hole_barrier_eV": 3.85, "interface_energy_J_per_m2": 2.57, "k_mesh": [6, 2, 1], "largest_force_eV_per_angstrom": 0.109, "relaxation_settled": true, "thickest_mixed_layer_angstrom": 0.0, "contact_atoms": 128, "contact_atoms_over_3.6_angstrom_from_the_semiconductors": 92, "structure_from_the_learned_potential": {"lattice_angstrom": [[5.808, 0.0, 0.0], [2.884, 11.902, 0.0], [1.452, -1.487, 39.62]], "species": ["V", "V", "V", "V", "V", "V", "V", "V", "B", "B", "B", "B", "B", "B", "B", "B", "B", "B", "B", "B", "B", "B", "B", "B", "V", "V", "V", "V", "V", "V", "V", "V", "O", "O", "Ga", "O", "Ga", "O", "O", "O", "Ga", "Ga", "Ga", "O", "O", "Ga", "Ga", "O", "Ga", "O", "O", "O", "O", "O", "O", "O", "O", "Ga", "O", "Ga", "Ga", "Ga", "Ga", "Ga", "Ga", "Ga", "O", "O", "O", "O", "O", "O", "Ga", "Ga", "Ga", "Ga", "O", "O", "O", "O", "O", "O", "Ga", "Ga", "Ga", "Ga", "O", "O", "O", "O", "O", "O", "Ga", "Ga", "Ga", "Ga", "O", "O", "O", "O", "O", "O", "Ga", "Ga", "Ga", "Ga", "O", "O", "O", "O", "O", "O", "Ga", "Ga", "Ga", "Ga", "O", "O", "O", "O", "O", "O", "Ga", "Ga", "Ga", "Ga", "O", "O", "O", "O", "O", "O", "Ga", "Ga", "Ga", "Ga", "O", "O", "O", "O", "O", "O", "Ga", "Ga", "Ga", "Ga", "O", "O", "O", "O", "O", "O", "Ga", "Ga", "Ga", "O", "Ga", "O", "O", "O", "O", "O", "O", "O", "O", "Ga", "O", "Ga", "Ga", "O", "O", "Ga", "Ga", "Ga", "O", "O", "O", "Ga", "O", "Ga", "O", "O", "V", "V", "V", "V", "V", "V", "V", "V", "B", "B", "B", "B", "B", "B", "B", "B", "B", "B", "B", "B", "B", "B", "B", "B", "V", "V", "V", "V", "V", "V", "V", "V", "V", "V", "V", "V", "V", "V", "V", "V", "B", "B", "B", "B", "B", "B", "B", "B", "B", "B", "B", "B", "B", "B", "B", "B", "V", "V", "V", "V", "V", "V", "V", "V", "V", "V", "V", "V", "V", "V", "V", "V", "B", "B", "B", "B", "B", "B", "B", "B", "B", "B", "B", "B", "B", "B", "B", "B", "V", "V", "V", "V", "V", "V", "V", "V"], "cartesian_positions_angstrom": [[2.912, 2.672, -14.988], [5.812, 2.674, -14.977], [2.906, 5.687, -14.972], [5.807, 5.678, -14.972], [5.804, 8.653, -14.929], [5.799, 11.621, -14.923], [2.894, 11.621, -14.919], [2.901, 8.656, -14.918], [1.453, 4.172, -14.344], [4.362, 4.161, -14.342], [4.354, 7.16, -14.232], [1.46, 1.217, -14.231], [7.257, 7.155, -14.222], [7.254, 10.139, -14.202], [4.364, 1.214, -14.21], [4.348, 10.135, -14.189], [2.914, 4.162, -13.427], [5.804, 4.166, -13.396], [2.906, 7.155, -13.278], [5.8, 7.11, -13.275], [2.914, 1.244, -13.256], [5.812, 1.241, -13.256], [5.791, 10.142, -13.22], [2.908, 10.133, -13.209], [4.319, 5.549, -12.623], [1.473, 2.814, -12.602], [1.499, 5.538, -12.589], [7.209, 8.628, -12.534], [4.35, 11.674, -12.492], [4.342, 2.824, -12.511], [7.247, 11.639, -12.489], [4.412, 8.587, -12.439], [1.566, 4.109, -10.89], [4.273, 3.895, -10.854], [2.978, 6.874, -10.8], [4.345, 0.107, -10.659], [5.764, 5.086, -10.691], [4.358, 11.631, -10.644], [7.216, 7.985, -10.619], [4.388, 8.225, -10.623], [1.336, 1.658, -10.491], [7.361, 10.04, -10.443], [2.936, 4.075, -9.247], [2.753, 2.078, -9.187], [2.914, 5.987, -9.166], [4.331, 1.096, -9.112], [5.756, 7.846, -9.121], [5.978, 9.83, -9.095], [4.363, 10.715, -9.067], [5.82, 5.94, -9.086], [5.96, 1.914, -9.07], [2.729, 9.949, -9.016], [4.162, 3.958, -7.691], [1.561, 3.88, -7.687], [4.408, 11.849, -7.611], [4.51, 7.948, -7.628], [4.292, 0.053, -7.601], [2.914, 7.03, -7.635], [7.128, 8.002, -7.607], [5.771, 4.835, -7.607], [1.362, 1.894, -7.542], [7.331, 10.01, -7.504], [4.353, 10.829, -6.062], [4.344, 1.084, -6.064], [2.994, 4.079, -6.089], [5.706, 7.813, -6.065], [2.752, 9.937, -6.058], [5.947, 1.976, -6.078], [5.931, 9.833, -6.088], [2.761, 2.076, -6.109], [2.86, 6.002, -6.108], [5.834, 5.882, -6.102], [5.802, 4.873, -4.557], [2.89, 7.029, -4.557], [7.328, 10.013, -4.557], [1.364, 1.888, -4.557], [4.192, 3.996, -4.557], [4.5, 7.906, -4.557], [1.58, 3.888, -4.557], [7.111, 8.013, -4.557], [4.309, 0.045, -4.557], [4.382, 11.857, -4.557], [4.339, 10.824, -3.038], [4.352, 1.078, -3.038], [2.982, 4.062, -3.038], [5.709, 7.839, -3.038], [2.729, 9.947, -3.038], [5.962, 1.955, -3.038], [5.926, 9.839, -3.038], [2.766, 2.062, -3.038], [2.847, 5.996, -3.038], [5.844, 5.906, -3.038], [5.802, 4.873, -1.519], [2.89, 7.029, -1.519], [7.328, 10.013, -1.519], [1.364, 1.888, -1.519], [4.192, 3.996, -1.519], [4.5, 7.906, -1.519], [1.58, 3.888, -1.519], [7.111, 8.013, -1.519], [4.309, 0.045, -1.519], [4.382, 11.857, -1.519], [4.339, 10.824, 0.0], [4.352, 1.078, 0.0], [2.982, 4.062, 0.0], [5.709, 7.839, 0.0], [2.729, 9.947, 0.0], [5.962, 1.955, 0.0], [5.926, 9.839, 0.0], [2.766, 2.062, 0.0], [2.847, 5.996, 0.0], [5.844, 5.906, 0.0], [5.802, 4.873, 1.519], [2.89, 7.029, 1.519], [7.328, 10.013, 1.519], [1.364, 1.888, 1.519], [4.192, 3.996, 1.519], [4.5, 7.906, 1.519], [1.58, 3.888, 1.519], [7.111, 8.013, 1.519], [4.309, 0.045, 1.519], [4.382, 11.857, 1.519], [4.339, 10.824, 3.038], [4.352, 1.078, 3.038], [2.982, 4.062, 3.038], [5.709, 7.839, 3.038], [2.729, 9.947, 3.038], [5.962, 1.955, 3.038], [5.926, 9.839, 3.038], [2.766, 2.062, 3.038], [2.847, 5.996, 3.038], [5.844, 5.906, 3.038], [5.802, 4.873, 4.557], [2.89, 7.029, 4.557], [7.328, 10.013, 4.557], [1.364, 1.888, 4.557], [4.192, 3.996, 4.557], [4.5, 7.906, 4.557], [1.58, 3.888, 4.557], [7.111, 8.013, 4.557], [4.309, 0.045, 4.557], [4.382, 11.857, 4.557], [4.353, 10.829, 6.062], [4.344, 1.083, 6.064], [2.994, 4.08, 6.09], [5.707, 7.814, 6.065], [2.752, 9.938, 6.06], [5.947, 1.977, 6.075], [5.932, 9.832, 6.088], [2.761, 2.077, 6.11], [2.86, 6.003, 6.108], [5.835, 5.884, 6.101], [7.331, 10.012, 7.507], [1.361, 1.894, 7.54], [5.772, 4.838, 7.606], [7.128, 8.005, 7.609], [2.914, 7.032, 7.634], [4.289, 0.055, 7.602], [4.511, 7.949, 7.627], [4.409, 11.849, 7.61], [1.562, 3.88, 7.686], [4.163, 3.958, 7.691], [2.728, 9.951, 9.02], [5.958, 1.917, 9.066], [5.818, 5.941, 9.087], [4.363, 10.717, 9.068], [5.979, 9.831, 9.096], [5.757, 7.848, 9.122], [4.328, 1.101, 9.111], [2.916, 5.988, 9.166], [2.749, 2.083, 9.185], [2.938, 4.077, 9.247], [7.362, 10.048, 10.448], [1.332, 1.658, 10.488], [4.39, 8.232, 10.622], [7.219, 7.977, 10.621], [4.362, 11.632, 10.646], [5.76, 5.084, 10.689], [4.344, 0.116, 10.66], [2.986, 6.879, 10.793], [4.267, 3.892, 10.85], [1.567, 4.117, 10.894], [4.413, 8.59, 12.442], [7.243, 11.639, 12.491], [4.336, 2.822, 12.509], [4.346, 11.674, 12.496], [7.203, 8.629, 12.532], [1.495, 5.54, 12.588], [1.468, 2.814, 12.599], [4.315, 5.551, 12.622], [2.906, 10.133, 13.211], [5.788, 10.143, 13.221], [5.809, 1.242, 13.254], [2.91, 1.243, 13.255], [5.797, 7.111, 13.276], [2.903, 7.158, 13.278], [5.8, 4.165, 13.394], [2.911, 4.162, 13.427], [4.345, 10.136, 14.192], [4.36, 1.217, 14.209], [7.251, 10.14, 14.202], [7.254, 7.157, 14.222], [1.456, 1.219, 14.232], [4.351, 7.162, 14.233], [4.358, 4.163, 14.341], [1.449, 4.175, 14.343], [2.898, 8.658, 14.918], [2.891, 11.622, 14.919], [5.796, 11.623, 14.923], [5.801, 8.654, 14.93], [5.804, 5.68, 14.972], [2.903, 5.689, 14.973], [5.809, 2.676, 14.976], [2.909, 2.674, 14.987], [1.457, 1.201, 16.6], [4.361, 1.2, 16.602], [4.356, 4.182, 16.633], [4.351, 7.165, 16.6], [4.346, 10.136, 16.584], [1.452, 4.181, 16.632], [7.255, 7.166, 16.599], [7.25, 10.134, 16.581], [2.906, 2.688, 17.308], [5.81, 2.688, 17.306], [5.805, 5.677, 17.304], [5.8, 8.65, 17.286], [5.795, 11.615, 17.284], [2.902, 5.677, 17.304], [2.896, 8.65, 17.283], [2.891, 11.615, 17.284], [1.454, 2.688, 18.306], [4.359, 2.688, 18.306], [4.353, 5.679, 18.305], [4.348, 8.651, 18.288], [4.343, 11.616, 18.288], [1.449, 5.679, 18.304], [7.253, 8.651, 18.289], [7.247, 11.615, 18.288], [2.905, 4.185, 18.991], [5.809, 4.185, 18.991], [5.804, 7.167, 18.99], [5.799, 10.132, 18.983], [2.91, 1.199, 18.986], [2.9, 7.167, 18.99], [2.895, 10.132, 18.983], [5.814, 1.199, 18.986], [1.455, 2.694, 20.63], [4.359, 2.694, 20.63], [4.354, 5.679, 20.636], [4.349, 8.648, 20.636], [4.344, 11.612, 20.628], [1.45, 5.679, 20.636], [7.253, 8.648, 20.636], [7.248, 11.613, 20.628], [2.904, 4.189, 21.319], [5.808, 4.189, 21.318], [5.803, 7.164, 21.334], [5.798, 10.129, 21.33], [2.909, 1.197, 21.313], [2.9, 7.165, 21.334], [2.894, 10.128, 21.33], [5.814, 1.197, 21.313], [1.452, 4.189, 22.319], [4.356, 4.188, 22.319], [4.351, 7.165, 22.339], [4.346, 10.13, 22.335], [1.457, 1.198, 22.314], [7.255, 7.165, 22.336], [7.25, 10.13, 22.334], [4.361, 1.199, 22.311], [2.903, 5.679, 23.022], [5.807, 5.677, 23.021], [5.802, 8.65, 23.036], [5.796, 11.615, 23.019], [2.908, 2.691, 22.988], [2.898, 8.648, 23.039], [2.892, 11.613, 23.017], [5.812, 2.693, 22.987]]}, "structure_relaxed_in_r2scan": {"lattice_angstrom": [[5.808, 0.0, 0.0], [2.884, 11.902, 0.0], [1.455, -1.597, 39.619]], "species": ["V", "V", "V", "V", "V", "V", "V", "V", "B", "B", "B", "B", "B", "B", "B", "B", "B", "B", "B", "B", "B", "B", "B", "B", "V", "V", "V", "V", "V", "V", "V", "V", "O", "O", "Ga", "O", "Ga", "O", "O", "O", "Ga", "Ga", "Ga", "O", "O", "Ga", "Ga", "O", "Ga", "O", "O", "O", "O", "O", "O", "O", "O", "Ga", "O", "Ga", "Ga", "Ga", "Ga", "Ga", "Ga", "Ga", "O", "O", "O", "O", "O", "O", "Ga", "Ga", "Ga", "Ga", "O", "O", "O", "O", "O", "O", "Ga", "Ga", "Ga", "Ga", "O", "O", "O", "O", "O", "O", "Ga", "Ga", "Ga", "Ga", "O", "O", "O", "O", "O", "O", "Ga", "Ga", "Ga", "Ga", "O", "O", "O", "O", "O", "O", "Ga", "Ga", "Ga", "Ga", "O", "O", "O", "O", "O", "O", "Ga", "Ga", "Ga", "Ga", "O", "O", "O", "O", "O", "O", "Ga", "Ga", "Ga", "Ga", "O", "O", "O", "O", "O", "O", "Ga", "Ga", "Ga", "Ga", "O", "O", "O", "O", "O", "O", "Ga", "Ga", "Ga", "O", "Ga", "O", "O", "O", "O", "O", "O", "O", "O", "Ga", "O", "Ga", "Ga", "O", "O", "Ga", "Ga", "Ga", "O", "O", "O", "Ga", "O", "Ga", "O", "O", "V", "V", "V", "V", "V", "V", "V", "V", "B", "B", "B", "B", "B", "B", "B", "B", "B", "B", "B", "B", "B", "B", "B", "B", "V", "V", "V", "V", "V", "V", "V", "V", "V", "V", "V", "V", "V", "V", "V", "V", "B", "B", "B", "B", "B", "B", "B", "B", "B", "B", "B", "B", "B", "B", "B", "B", "V", "V", "V", "V", "V", "V", "V", "V", "V", "V", "V", "V", "V", "V", "V", "V", "B", "B", "B", "B", "B", "B", "B", "B", "B", "B", "B", "B", "B", "B", "B", "B", "V", "V", "V", "V", "V", "V", "V", "V"], "cartesian_positions_angstrom": [[2.902, 2.898, -14.961], [5.813, 2.899, -14.954], [2.897, 5.899, -14.995], [5.808, 5.889, -14.994], [5.806, 8.888, -14.957], [5.796, 11.843, -14.937], [2.891, 11.846, -14.935], [2.894, 8.888, -14.953], [1.45, 4.406, -14.292], [4.358, 4.384, -14.305], [4.348, 7.402, -14.302], [1.454, 1.43, -14.208], [7.256, 7.381, -14.286], [7.253, 10.358, -14.207], [4.359, 1.432, -14.208], [4.349, 10.356, -14.206], [2.916, 4.423, -13.365], [5.797, 4.403, -13.344], [2.908, 7.384, -13.341], [5.791, 7.362, -13.36], [2.908, 1.451, -13.259], [5.808, 1.449, -13.255], [5.798, 10.338, -13.258], [2.9, 10.341, -13.256], [4.351, 5.892, -12.726], [1.465, 3.016, -12.548], [1.452, 5.886, -12.514], [7.24, 8.778, -12.54], [4.355, 11.843, -12.507], [4.324, 3.004, -12.432], [7.235, 11.854, -12.508], [4.387, 8.786, -12.43], [1.506, 4.24, -10.854], [4.275, 3.546, -10.641], [3.15, 6.78, -10.736], [4.34, 0.166, -10.628], [5.559, 5.046, -10.728], [4.365, 11.663, -10.626], [7.206, 7.6, -10.84], [4.432, 8.283, -10.635], [1.323, 1.681, -10.485], [7.382, 10.146, -10.484], [2.885, 4.048, -9.2], [2.689, 2.059, -9.102], [2.921, 5.941, -9.086], [4.32, 1.167, -9.104], [5.817, 7.8, -9.195], [6.013, 9.79, -9.102], [4.383, 10.679, -9.092], [5.784, 5.907, -9.088], [5.966, 1.924, -9.033], [2.737, 9.924, -9.028], [4.16, 3.926, -7.64], [1.555, 3.878, -7.618], [4.406, 11.808, -7.615], [4.538, 7.938, -7.644], [4.293, 0.058, -7.613], [2.939, 7.031, -7.614], [7.144, 7.987, -7.613], [5.759, 4.833, -7.607], [1.362, 1.861, -7.536], [7.338, 10.006, -7.535], [4.354, 10.818, -6.07], [4.342, 1.068, -6.078], [2.984, 4.07, -6.098], [5.711, 7.814, -6.097], [2.744, 9.943, -6.053], [5.952, 1.941, -6.059], [5.941, 9.83, -6.078], [2.754, 2.054, -6.074], [2.866, 5.999, -6.085], [5.829, 5.885, -6.091], [5.802, 4.873, -4.557], [2.89, 7.029, -4.557], [7.328, 10.013, -4.557], [1.364, 1.888, -4.557], [4.192, 3.996, -4.557], [4.5, 7.906, -4.557], [1.58, 3.888, -4.557], [7.111, 8.013, -4.557], [4.309, 0.045, -4.557], [4.382, 11.857, -4.557], [4.339, 10.824, -3.038], [4.352, 1.078, -3.038], [2.982, 4.062, -3.038], [5.709, 7.839, -3.038], [2.729, 9.947, -3.038], [5.962, 1.955, -3.038], [5.926, 9.839, -3.038], [2.766, 2.062, -3.038], [2.847, 5.996, -3.038], [5.844, 5.906, -3.038], [5.802, 4.873, -1.519], [2.89, 7.029, -1.519], [7.328, 10.013, -1.519], [1.364, 1.888, -1.519], [4.192, 3.996, -1.519], [4.5, 7.906, -1.519], [1.58, 3.888, -1.519], [7.111, 8.013, -1.519], [4.309, 0.045, -1.519], [4.382, 11.857, -1.519], [4.339, 10.824, 0.0], [4.352, 1.078, 0.0], [2.982, 4.062, 0.0], [5.709, 7.839, 0.0], [2.729, 9.947, 0.0], [5.962, 1.955, 0.0], [5.926, 9.839, 0.0], [2.766, 2.062, 0.0], [2.847, 5.996, 0.0], [5.844, 5.906, 0.0], [5.802, 4.873, 1.519], [2.89, 7.029, 1.519], [7.328, 10.013, 1.519], [1.364, 1.888, 1.519], [4.192, 3.996, 1.519], [4.5, 7.906, 1.519], [1.58, 3.888, 1.519], [7.111, 8.013, 1.519], [4.309, 0.045, 1.519], [4.382, 11.857, 1.519], [4.339, 10.824, 3.038], [4.352, 1.078, 3.038], [2.982, 4.062, 3.038], [5.709, 7.839, 3.038], [2.729, 9.947, 3.038], [5.962, 1.955, 3.038], [5.926, 9.839, 3.038], [2.766, 2.062, 3.038], [2.847, 5.996, 3.038], [5.844, 5.906, 3.038], [5.802, 4.873, 4.557], [2.89, 7.029, 4.557], [7.328, 10.013, 4.557], [1.364, 1.888, 4.557], [4.192, 3.996, 4.557], [4.5, 7.906, 4.557], [1.58, 3.888, 4.557], [7.111, 8.013, 4.557], [4.309, 0.045, 4.557], [4.382, 11.857, 4.557], [4.353, 10.809, 6.064], [4.341, 1.059, 6.084], [2.984, 4.06, 6.098], [5.711, 7.804, 6.097], [2.744, 9.933, 6.05], [5.953, 1.931, 6.062], [5.94, 9.819, 6.078], [2.752, 2.043, 6.074], [2.867, 5.989, 6.082], [5.83, 5.875, 6.095], [7.338, 9.984, 7.533], [1.362, 1.84, 7.538], [5.759, 4.81, 7.603], [7.144, 7.964, 7.609], [2.939, 7.007, 7.619], [4.293, 0.035, 7.611], [4.539, 7.915, 7.646], [4.405, 11.786, 7.616], [1.555, 3.856, 7.62], [4.16, 3.903, 7.639], [2.736, 9.89, 9.024], [5.967, 1.889, 9.037], [5.786, 5.874, 9.09], [4.384, 10.644, 9.084], [6.014, 9.759, 9.102], [5.818, 7.766, 9.193], [4.321, 1.131, 9.112], [2.923, 5.908, 9.086], [2.691, 2.026, 9.102], [2.886, 4.013, 9.204], [7.383, 10.097, 10.482], [1.325, 1.631, 10.486], [4.433, 8.234, 10.633], [7.211, 7.573, 10.822], [4.365, 11.615, 10.625], [5.563, 4.995, 10.721], [4.34, 0.12, 10.63], [3.148, 6.732, 10.742], [4.276, 3.5, 10.646], [1.511, 4.194, 10.861], [4.392, 8.703, 12.433], [7.236, 11.771, 12.508], [4.328, 2.92, 12.431], [4.356, 11.761, 12.508], [7.237, 8.703, 12.536], [1.457, 5.788, 12.517], [1.464, 2.937, 12.554], [4.348, 5.806, 12.724], [2.902, 10.255, 13.255], [5.799, 10.254, 13.26], [5.809, 1.362, 13.257], [2.91, 1.367, 13.259], [5.793, 7.274, 13.357], [2.907, 7.298, 13.339], [5.796, 4.316, 13.346], [2.918, 4.335, 13.369], [4.349, 10.268, 14.206], [4.36, 1.344, 14.208], [7.254, 10.27, 14.208], [7.257, 7.294, 14.284], [1.455, 1.342, 14.21], [4.349, 7.314, 14.301], [4.359, 4.297, 14.306], [1.45, 4.318, 14.295], [2.894, 8.798, 14.952], [2.892, 11.753, 14.936], [5.797, 11.757, 14.937], [5.806, 8.798, 14.959], [5.809, 5.799, 14.994], [2.898, 5.81, 14.995], [5.813, 2.809, 14.956], [2.902, 2.808, 14.96], [1.457, 1.328, 16.6], [4.361, 1.325, 16.601], [4.358, 4.307, 16.625], [4.352, 7.282, 16.623], [4.347, 10.26, 16.599], [1.452, 4.3, 16.625], [7.256, 7.29, 16.624], [7.251, 10.258, 16.6], [2.907, 2.811, 17.298], [5.812, 2.809, 17.297], [5.805, 5.794, 17.31], [5.802, 8.774, 17.299], [5.796, 11.742, 17.284], [2.903, 5.792, 17.31], [2.897, 8.776, 17.297], [2.892, 11.742, 17.287], [1.455, 2.807, 18.301], [4.359, 2.808, 18.295], [4.354, 5.793, 18.313], [4.35, 8.774, 18.296], [4.344, 11.741, 18.287], [1.45, 5.792, 18.305], [7.253, 8.775, 18.302], [7.248, 11.74, 18.287], [2.904, 4.297, 18.988], [5.809, 4.296, 18.984], [5.804, 7.285, 18.989], [5.798, 10.258, 18.985], [2.911, 1.319, 18.981], [2.899, 7.286, 18.986], [2.895, 10.256, 18.985], [5.813, 1.32, 18.982], [1.456, 2.801, 20.633], [4.359, 2.803, 20.631], [4.354, 5.792, 20.637], [4.35, 8.767, 20.637], [4.344, 11.732, 20.635], [1.451, 5.791, 20.633], [7.252, 8.767, 20.639], [7.249, 11.73, 20.634], [2.904, 4.296, 21.315], [5.809, 4.296, 21.307], [5.804, 7.28, 21.326], [5.799, 10.249, 21.332], [2.91, 1.313, 21.317], [2.9, 7.281, 21.32], [2.894, 10.248, 21.332], [5.814, 1.313, 21.323], [1.452, 4.297, 22.309], [4.358, 4.294, 22.31], [4.351, 7.28, 22.324], [4.347, 10.248, 22.333], [1.458, 1.313, 22.322], [7.256, 7.278, 22.323], [7.251, 10.248, 22.335], [4.361, 1.314, 22.32], [2.903, 5.791, 22.996], [5.805, 5.783, 22.997], [5.802, 8.765, 23.02], [5.795, 11.733, 23.02], [2.908, 2.8, 22.995], [2.898, 8.762, 23.021], [2.891, 11.731, 23.02], [5.812, 2.808, 22.995]]}}, {"contact_face": "(010)", "contact_strains_percent": [0.6, -4.2], "area_angstrom2": 69.1, "formula": "B64Ga60O90V64", "electron_barrier_eV": 0.53, "hole_barrier_eV": 3.65, "interface_energy_J_per_m2": 2.61, "k_mesh": [6, 2, 1], "largest_force_eV_per_angstrom": 0.118, "relaxation_settled": true, "thickest_mixed_layer_angstrom": 0.0, "contact_atoms": 128, "contact_atoms_over_3.6_angstrom_from_the_semiconductors": 96, "structure_from_the_learned_potential": {"lattice_angstrom": [[5.808, 0.0, 0.0], [2.884, 11.902, 0.0], [1.433, 4.738, 39.654]], "species": ["V", "V", "V", "V", "V", "V", "V", "V", "B", "B", "B", "B", "B", "B", "B", "B", "B", "B", "B", "B", "B", "B", "B", "B", "V", "V", "V", "V", "V", "V", "V", "V", "O", "O", "Ga", "O", "O", "Ga", "O", "O", "Ga", "Ga", "Ga", "O", "O", "Ga", "Ga", "O", "Ga", "O", "O", "O", "O", "O", "O", "O", "O", "O", "Ga", "Ga", "Ga", "Ga", "Ga", "Ga", "Ga", "Ga", "O", "O", "O", "O", "O", "O", "Ga", "Ga", "Ga", "Ga", "O", "O", "O", "O", "O", "O", "Ga", "Ga", "Ga", "Ga", "O", "O", "O", "O", "O", "O", "Ga", "Ga", "Ga", "Ga", "O", "O", "O", "O", "O", "O", "Ga", "Ga", "Ga", "Ga", "O", "O", "O", "O", "O", "O", "Ga", "Ga", "Ga", "Ga", "O", "O", "O", "O", "O", "O", "Ga", "Ga", "Ga", "Ga", "O", "O", "O", "O", "O", "O", "Ga", "Ga", "Ga", "Ga", "O", "O", "O", "O", "O", "O", "Ga", "Ga", "Ga", "Ga", "O", "O", "O", "O", "O", "O", "Ga", "Ga", "Ga", "Ga", "O", "O", "O", "O", "O", "O", "O", "O", "O", "O", "Ga", "Ga", "O", "Ga", "O", "Ga", "Ga", "Ga", "O", "O", "O", "O", "Ga", "Ga", "O", "O", "V", "V", "V", "V", "V", "V", "V", "V", "B", "B", "B", "B", "B", "B", "B", "B", "B", "B", "B", "B", "B", "B", "B", "B", "V", "V", "V", "V", "V", "V", "V", "V", "V", "V", "V", "V", "V", "V", "V", "V", "B", "B", "B", "B", "B", "B", "B", "B", "B", "B", "B", "B", "B", "B", "B", "B", "V", "V", "V", "V", "V", "V", "V", "V", "V", "V", "V", "V", "V", "V", "V", "V", "B", "B", "B", "B", "B", "B", "B", "B", "B", "B", "B", "B", "B", "B", "B", "B", "V", "V", "V", "V", "V", "V", "V", "V"], "cartesian_positions_angstrom": [[4.366, 4.183, -15.017], [1.456, 4.184, -15.016], [4.356, 7.171, -14.963], [7.263, 7.175, -14.955], [4.369, 1.201, -14.949], [1.462, 1.21, -14.946], [4.352, 10.146, -14.926], [7.259, 10.142, -14.912], [2.909, 5.68, -14.292], [2.926, 2.692, -14.284], [5.811, 5.669, -14.286], [5.805, 2.692, -14.263], [5.798, 8.65, -14.232], [5.801, 11.632, -14.218], [2.9, 11.63, -14.209], [2.918, 8.655, -14.198], [2.926, 4.181, -13.418], [5.802, 4.178, -13.387], [5.801, 7.125, -13.299], [2.914, 7.147, -13.292], [2.922, 1.243, -13.26], [5.812, 1.24, -13.258], [5.788, 10.141, -13.224], [2.924, 10.138, -13.213], [1.479, 2.827, -12.607], [4.335, 5.567, -12.613], [1.489, 5.547, -12.577], [7.226, 8.618, -12.544], [4.356, 11.668, -12.5], [7.248, 11.656, -12.494], [4.343, 2.827, -12.493], [4.407, 8.589, -12.451], [1.57, 4.109, -10.88], [4.278, 3.869, -10.839], [2.992, 6.874, -10.792], [4.345, 0.114, -10.666], [4.362, 11.64, -10.646], [5.761, 5.074, -10.672], [7.216, 7.975, -10.636], [4.393, 8.23, -10.624], [1.344, 1.661, -10.498], [7.357, 10.043, -10.456], [2.931, 4.074, -9.234], [2.752, 2.077, -9.187], [2.918, 5.987, -9.159], [4.334, 1.101, -9.115], [5.754, 7.847, -9.12], [5.98, 9.83, -9.103], [4.361, 10.713, -9.076], [5.965, 1.916, -9.078], [5.822, 5.94, -9.074], [2.724, 9.952, -9.026], [4.163, 3.953, -7.685], [1.561, 3.876, -7.684], [4.408, 11.843, -7.615], [4.293, 0.057, -7.605], [4.509, 7.953, -7.627], [7.128, 8.007, -7.61], [2.913, 7.033, -7.631], [5.771, 4.833, -7.599], [1.362, 1.887, -7.544], [7.332, 10.013, -7.508], [4.353, 10.829, -6.063], [4.344, 1.082, -6.064], [2.992, 4.078, -6.086], [5.706, 7.816, -6.065], [2.751, 9.938, -6.061], [5.948, 1.974, -6.08], [5.932, 9.834, -6.089], [2.76, 2.074, -6.109], [2.86, 6.001, -6.107], [5.834, 5.885, -6.1], [5.802, 4.873, -4.557], [2.89, 7.029, -4.557], [7.328, 10.013, -4.557], [1.364, 1.888, -4.557], [4.192, 3.996, -4.557], [4.5, 7.906, -4.557], [1.58, 3.888, -4.557], [7.111, 8.013, -4.557], [4.309, 0.045, -4.557], [4.382, 11.857, -4.557], [4.339, 10.824, -3.038], [4.352, 1.078, -3.038], [2.982, 4.062, -3.038], [5.709, 7.839, -3.038], [2.729, 9.947, -3.038], [5.962, 1.955, -3.038], [5.926, 9.839, -3.038], [2.766, 2.062, -3.038], [2.847, 5.996, -3.038], [5.844, 5.906, -3.038], [5.802, 4.873, -1.519], [2.89, 7.029, -1.519], [7.328, 10.013, -1.519], [1.364, 1.888, -1.519], [4.192, 3.996, -1.519], [4.5, 7.906, -1.519], [1.58, 3.888, -1.519], [7.111, 8.013, -1.519], [4.309, 0.045, -1.519], [4.382, 11.857, -1.519], [4.339, 10.824, 0.0], [4.352, 1.078, 0.0], [2.982, 4.062, 0.0], [5.709, 7.839, 0.0], [2.729, 9.947, 0.0], [5.962, 1.955, 0.0], [5.926, 9.839, 0.0], [2.766, 2.062, 0.0], [2.847, 5.996, 0.0], [5.844, 5.906, 0.0], [5.802, 4.873, 1.519], [2.89, 7.029, 1.519], [7.328, 10.013, 1.519], [1.364, 1.888, 1.519], [4.192, 3.996, 1.519], [4.5, 7.906, 1.519], [1.58, 3.888, 1.519], [7.111, 8.013, 1.519], [4.309, 0.045, 1.519], [4.382, 11.857, 1.519], [4.339, 10.824, 3.038], [4.352, 1.078, 3.038], [2.982, 4.062, 3.038], [5.709, 7.839, 3.038], [2.729, 9.947, 3.038], [5.962, 1.955, 3.038], [5.926, 9.839, 3.038], [2.766, 2.062, 3.038], [2.847, 5.996, 3.038], [5.844, 5.906, 3.038], [5.802, 4.873, 4.557], [2.89, 7.029, 4.557], [7.328, 10.013, 4.557], [1.364, 1.888, 4.557], [4.192, 3.996, 4.557], [4.5, 7.906, 4.557], [1.58, 3.888, 4.557], [7.111, 8.013, 4.557], [4.309, 0.045, 4.557], [4.382, 11.857, 4.557], [4.351, 10.823, 6.066], [4.341, 1.078, 6.067], [2.986, 4.08, 6.071], [5.705, 7.822, 6.07], [2.744, 9.938, 6.072], [5.947, 1.965, 6.069], [5.938, 9.832, 6.097], [2.755, 2.069, 6.098], [2.862, 6.009, 6.102], [5.837, 5.895, 6.101], [1.36, 1.872, 7.53], [7.333, 10.03, 7.533], [5.769, 4.857, 7.616], [2.924, 7.047, 7.618], [7.136, 8.007, 7.651], [1.558, 3.896, 7.649], [4.52, 7.962, 7.638], [4.173, 3.942, 7.639], [4.408, 11.824, 7.621], [4.288, 0.079, 7.623], [5.972, 1.938, 9.047], [2.723, 9.965, 9.051], [5.765, 5.93, 9.116], [2.931, 5.975, 9.119], [4.371, 10.717, 9.105], [4.322, 1.189, 9.106], [5.999, 9.821, 9.123], [5.774, 7.835, 9.145], [2.695, 2.085, 9.123], [2.919, 4.07, 9.146], [1.331, 1.727, 10.487], [7.364, 10.178, 10.489], [4.413, 8.337, 10.629], [4.285, 3.566, 10.627], [4.364, 11.704, 10.653], [4.333, 0.202, 10.654], [5.532, 5.072, 10.747], [3.166, 6.832, 10.749], [1.486, 4.303, 10.912], [7.213, 7.602, 10.913], [4.313, 3.08, 12.43], [4.383, 8.82, 12.432], [1.444, 5.947, 12.509], [4.35, 0.009, 12.508], [4.345, 11.89, 12.509], [7.237, 8.798, 12.537], [1.461, 3.1, 12.538], [4.351, 5.95, 12.759], [5.794, 1.505, 13.235], [2.902, 10.394, 13.235], [5.791, 10.391, 13.237], [2.906, 1.506, 13.239], [5.79, 4.472, 13.358], [2.906, 7.424, 13.358], [2.911, 4.488, 13.364], [5.787, 7.41, 13.364], [2.886, 11.901, 14.211], [5.791, 2.97, 14.226], [2.905, 8.929, 14.226], [5.79, 11.9, 14.22], [2.908, 2.974, 14.246], [5.789, 8.925, 14.245], [5.828, 5.945, 14.328], [2.869, 5.953, 14.328], [1.448, 1.485, 14.932], [7.247, 10.414, 14.931], [4.354, 1.481, 14.936], [4.341, 10.418, 14.934], [4.352, 4.451, 15.001], [4.344, 7.446, 15.001], [1.445, 4.446, 15.006], [7.252, 7.451, 15.006], [5.799, 5.948, 16.644], [2.898, 5.949, 16.643], [2.889, 8.932, 16.612], [5.798, 8.932, 16.613], [2.886, 11.902, 16.589], [5.79, 11.902, 16.59], [5.807, 2.968, 16.615], [2.898, 2.969, 16.616], [4.346, 7.439, 17.324], [7.25, 7.44, 17.325], [7.245, 10.416, 17.298], [4.34, 10.416, 17.299], [4.355, 1.483, 17.302], [1.451, 1.484, 17.302], [4.35, 4.458, 17.328], [1.446, 4.456, 17.329], [4.348, 5.948, 18.33], [1.444, 5.948, 18.328], [7.248, 8.93, 18.31], [4.343, 8.93, 18.308], [7.242, 11.902, 18.298], [4.338, 11.902, 18.298], [4.353, 2.969, 18.315], [1.449, 2.969, 18.316], [2.894, 7.44, 19.012], [5.798, 7.44, 19.012], [5.792, 10.419, 18.999], [2.889, 10.419, 19.0], [2.904, 1.485, 19.006], [5.808, 1.485, 19.007], [2.899, 4.456, 19.02], [5.802, 4.457, 19.02], [4.348, 5.945, 20.657], [1.444, 5.945, 20.657], [7.247, 8.928, 20.642], [4.343, 8.928, 20.642], [7.242, 11.907, 20.646], [4.338, 11.907, 20.646], [4.354, 2.973, 20.66], [1.449, 2.973, 20.66], [2.893, 7.434, 21.341], [5.798, 7.434, 21.34], [5.792, 10.417, 21.334], [2.888, 10.418, 21.335], [2.903, 1.489, 21.356], [5.808, 1.489, 21.356], [2.898, 4.459, 21.362], [5.803, 4.458, 21.362], [2.896, 5.947, 22.354], [5.801, 5.945, 22.352], [5.795, 8.926, 22.327], [2.891, 8.926, 22.327], [5.79, 11.906, 22.345], [2.886, 11.906, 22.347], [2.901, 2.975, 22.362], [5.806, 2.974, 22.364], [7.25, 7.433, 23.031], [4.346, 7.433, 23.028], [4.342, 10.418, 23.024], [7.243, 10.418, 23.025], [1.451, 1.49, 23.062], [4.357, 1.49, 23.06], [1.447, 4.46, 23.066], [4.351, 4.461, 23.065]]}, "structure_relaxed_in_r2scan": {"lattice_angstrom": [[5.808, 0.0, 0.0], [2.884, 11.902, 0.0], [1.435, 4.507, 39.617]], "species": ["V", "V", "V", "V", "V", "V", "V", "V", "B", "B", "B", "B", "B", "B", "B", "B", "B", "B", "B", "B", "B", "B", "B", "B", "V", "V", "V", "V", "V", "V", "V", "V", "O", "O", "Ga", "O", "O", "Ga", "O", "O", "Ga", "Ga", "Ga", "O", "O", "Ga", "Ga", "O", "Ga", "O", "O", "O", "O", "O", "O", "O", "O", "O", "Ga", "Ga", "Ga", "Ga", "Ga", "Ga", "Ga", "Ga", "O", "O", "O", "O", "O", "O", "Ga", "Ga", "Ga", "Ga", "O", "O", "O", "O", "O", "O", "Ga", "Ga", "Ga", "Ga", "O", "O", "O", "O", "O", "O", "Ga", "Ga", "Ga", "Ga", "O", "O", "O", "O", "O", "O", "Ga", "Ga", "Ga", "Ga", "O", "O", "O", "O", "O", "O", "Ga", "Ga", "Ga", "Ga", "O", "O", "O", "O", "O", "O", "Ga", "Ga", "Ga", "Ga", "O", "O", "O", "O", "O", "O", "Ga", "Ga", "Ga", "Ga", "O", "O", "O", "O", "O", "O", "Ga", "Ga", "Ga", "Ga", "O", "O", "O", "O", "O", "O", "Ga", "Ga", "Ga", "Ga", "O", "O", "O", "O", "O", "O", "O", "O", "O", "O", "Ga", "Ga", "O", "Ga", "O", "Ga", "Ga", "Ga", "O", "O", "O", "O", "Ga", "Ga", "O", "O", "V", "V", "V", "V", "V", "V", "V", "V", "B", "B", "B", "B", "B", "B", "B", "B", "B", "B", "B", "B", "B", "B", "B", "B", "V", "V", "V", "V", "V", "V", "V", "V", "V", "V", "V", "V", "V", "V", "V", "V", "B", "B", "B", "B", "B", "B", "B", "B", "B", "B", "B", "B", "B", "B", "B", "B", "V", "V", "V", "V", "V", "V", "V", "V", "V", "V", "V", "V", "V", "V", "V", "V", "B", "B", "B", "B", "B", "B", "B", "B", "B", "B", "B", "B", "B", "B", "B", "B", "V", "V", "V", "V", "V", "V", "V", "V"], "cartesian_positions_angstrom": [[4.361, 4.42, -14.983], [1.454, 4.399, -14.987], [4.352, 7.397, -14.982], [7.26, 7.416, -14.986], [4.362, 1.437, -14.931], [1.459, 1.447, -14.917], [4.352, 10.377, -14.931], [7.255, 10.368, -14.917], [2.882, 5.913, -14.313], [2.918, 2.933, -14.241], [5.831, 5.903, -14.312], [5.804, 2.929, -14.226], [5.796, 8.882, -14.241], [5.798, 11.858, -14.22], [2.895, 11.859, -14.218], [2.908, 8.886, -14.224], [2.923, 4.445, -13.364], [5.798, 4.428, -13.343], [5.792, 7.373, -13.362], [2.914, 7.389, -13.341], [2.912, 1.465, -13.253], [5.807, 1.459, -13.248], [5.801, 10.352, -13.253], [2.908, 10.358, -13.247], [1.472, 3.073, -12.523], [4.356, 5.91, -12.725], [1.454, 5.904, -12.521], [7.24, 8.75, -12.519], [4.352, 11.829, -12.513], [7.244, 11.893, -12.514], [4.328, 3.009, -12.435], [4.387, 8.809, -12.436], [1.495, 4.223, -10.831], [4.272, 3.53, -10.627], [3.171, 6.78, -10.734], [4.338, 0.174, -10.629], [4.368, 11.672, -10.627], [5.541, 5.059, -10.728], [7.221, 7.628, -10.828], [4.434, 8.313, -10.623], [1.324, 1.685, -10.491], [7.381, 10.161, -10.49], [2.889, 4.047, -9.203], [2.684, 2.058, -9.094], [2.911, 5.945, -9.08], [4.319, 1.178, -9.108], [5.806, 7.813, -9.195], [6.016, 9.803, -9.099], [4.383, 10.681, -9.098], [5.969, 1.922, -9.034], [5.791, 5.92, -9.083], [2.735, 9.934, -9.031], [4.165, 3.931, -7.639], [1.556, 3.877, -7.612], [4.407, 11.806, -7.615], [4.292, 0.064, -7.615], [4.529, 7.947, -7.636], [7.14, 7.996, -7.607], [2.932, 7.035, -7.613], [5.765, 4.84, -7.611], [1.361, 1.86, -7.539], [7.338, 10.014, -7.54], [4.354, 10.818, -6.072], [4.341, 1.07, -6.081], [2.984, 4.071, -6.103], [5.71, 7.814, -6.101], [2.742, 9.946, -6.053], [5.952, 1.941, -6.056], [5.942, 9.829, -6.075], [2.754, 2.053, -6.071], [2.866, 6.0, -6.082], [5.828, 5.887, -6.088], [5.802, 4.873, -4.557], [2.89, 7.029, -4.557], [7.328, 10.013, -4.557], [1.364, 1.888, -4.557], [4.192, 3.996, -4.557], [4.5, 7.906, -4.557], [1.58, 3.888, -4.557], [7.111, 8.013, -4.557], [4.309, 0.045, -4.557], [4.382, 11.857, -4.557], [4.339, 10.824, -3.038], [4.352, 1.078, -3.038], [2.982, 4.062, -3.038], [5.709, 7.839, -3.038], [2.729, 9.947, -3.038], [5.962, 1.955, -3.038], [5.926, 9.839, -3.038], [2.766, 2.062, -3.038], [2.847, 5.996, -3.038], [5.844, 5.906, -3.038], [5.802, 4.873, -1.519], [2.89, 7.029, -1.519], [7.328, 10.013, -1.519], [1.364, 1.888, -1.519], [4.192, 3.996, -1.519], [4.5, 7.906, -1.519], [1.58, 3.888, -1.519], [7.111, 8.013, -1.519], [4.309, 0.045, -1.519], [4.382, 11.857, -1.519], [4.339, 10.824, 0.0], [4.352, 1.078, 0.0], [2.982, 4.062, 0.0], [5.709, 7.839, 0.0], [2.729, 9.947, 0.0], [5.962, 1.955, 0.0], [5.926, 9.839, 0.0], [2.766, 2.062, 0.0], [2.847, 5.996, 0.0], [5.844, 5.906, 0.0], [5.802, 4.873, 1.519], [2.89, 7.029, 1.519], [7.328, 10.013, 1.519], [1.364, 1.888, 1.519], [4.192, 3.996, 1.519], [4.5, 7.906, 1.519], [1.58, 3.888, 1.519], [7.111, 8.013, 1.519], [4.309, 0.045, 1.519], [4.382, 11.857, 1.519], [4.339, 10.824, 3.038], [4.352, 1.078, 3.038], [2.982, 4.062, 3.038], [5.709, 7.839, 3.038], [2.729, 9.947, 3.038], [5.962, 1.955, 3.038], [5.926, 9.839, 3.038], [2.766, 2.062, 3.038], [2.847, 5.996, 3.038], [5.844, 5.906, 3.038], [5.802, 4.873, 4.557], [2.89, 7.029, 4.557], [7.328, 10.013, 4.557], [1.364, 1.888, 4.557], [4.192, 3.996, 4.557], [4.5, 7.906, 4.557], [1.58, 3.888, 4.557], [7.111, 8.013, 4.557], [4.309, 0.045, 4.557], [4.382, 11.857, 4.557], [4.353, 10.826, 6.077], [4.34, 1.076, 6.077], [2.984, 4.079, 6.103], [5.709, 7.823, 6.102], [2.742, 9.953, 6.054], [5.95, 1.949, 6.054], [5.94, 9.84, 6.073], [2.753, 2.062, 6.073], [2.862, 6.007, 6.085], [5.83, 5.895, 6.085], [1.358, 1.874, 7.538], [7.336, 10.028, 7.538], [5.762, 4.854, 7.612], [2.933, 7.048, 7.611], [7.141, 8.01, 7.609], [1.554, 3.892, 7.61], [4.53, 7.96, 7.64], [4.165, 3.942, 7.639], [4.408, 11.823, 7.616], [4.286, 0.08, 7.616], [5.965, 1.946, 9.032], [2.73, 9.957, 9.032], [5.787, 5.94, 9.082], [2.91, 5.963, 9.083], [4.379, 10.704, 9.104], [4.316, 1.2, 9.104], [6.013, 9.825, 9.096], [5.809, 7.835, 9.2], [2.682, 2.079, 9.094], [2.888, 4.068, 9.2], [1.32, 1.714, 10.49], [7.376, 10.189, 10.49], [4.429, 8.342, 10.626], [4.267, 3.561, 10.626], [4.362, 11.702, 10.628], [4.334, 0.202, 10.628], [5.534, 5.091, 10.731], [3.161, 6.812, 10.731], [1.486, 4.248, 10.828], [7.211, 7.658, 10.825], [4.319, 3.051, 12.436], [4.378, 8.851, 12.436], [1.445, 5.95, 12.522], [4.353, 0.033, 12.513], [4.344, 11.87, 12.514], [7.233, 8.791, 12.522], [1.465, 3.113, 12.521], [4.349, 5.951, 12.725], [5.798, 1.501, 13.248], [2.898, 10.401, 13.248], [5.793, 10.395, 13.253], [2.904, 1.508, 13.254], [5.791, 4.47, 13.343], [2.906, 7.431, 13.342], [2.914, 4.486, 13.364], [5.783, 7.415, 13.363], [2.886, 11.902, 14.218], [5.797, 2.973, 14.226], [2.901, 8.93, 14.226], [5.791, 11.903, 14.22], [2.91, 2.977, 14.242], [5.788, 8.926, 14.241], [5.824, 5.946, 14.313], [2.874, 5.956, 14.313], [1.45, 1.49, 14.918], [7.247, 10.413, 14.917], [4.354, 1.482, 14.932], [4.344, 10.422, 14.931], [4.353, 4.463, 14.984], [4.344, 7.439, 14.983], [1.446, 4.442, 14.989], [7.251, 7.46, 14.988], [5.801, 5.95, 16.627], [2.895, 5.95, 16.627], [2.889, 8.93, 16.603], [5.797, 8.93, 16.606], [2.886, 11.904, 16.576], [5.79, 11.903, 16.576], [5.808, 2.972, 16.606], [2.9, 2.973, 16.608], [4.346, 7.439, 17.307], [7.249, 7.442, 17.307], [7.245, 10.418, 17.282], [4.34, 10.417, 17.282], [4.356, 1.487, 17.284], [1.452, 1.486, 17.284], [4.351, 4.463, 17.31], [1.447, 4.46, 17.309], [4.349, 5.95, 18.314], [1.444, 5.95, 18.31], [7.248, 8.93, 18.293], [4.343, 8.929, 18.29], [7.243, 11.903, 18.278], [4.338, 11.904, 18.278], [4.353, 2.974, 18.294], [1.449, 2.973, 18.298], [2.893, 7.441, 18.994], [5.797, 7.442, 18.995], [5.793, 10.419, 18.978], [2.888, 10.418, 18.981], [2.904, 1.487, 18.984], [5.809, 1.488, 18.984], [2.899, 4.459, 19.0], [5.803, 4.46, 19.001], [4.348, 5.948, 20.64], [1.445, 5.948, 20.637], [7.247, 8.926, 20.624], [4.344, 8.924, 20.624], [7.242, 11.907, 20.618], [4.338, 11.906, 20.618], [4.353, 2.978, 20.635], [1.448, 2.977, 20.635], [2.893, 7.436, 21.325], [5.798, 7.437, 21.328], [5.792, 10.416, 21.305], [2.889, 10.416, 21.309], [2.904, 1.49, 21.324], [5.808, 1.491, 21.321], [2.898, 4.463, 21.341], [5.803, 4.462, 21.341], [2.896, 5.949, 22.337], [5.801, 5.949, 22.337], [5.795, 8.927, 22.311], [2.892, 8.924, 22.312], [5.79, 11.903, 22.309], [2.886, 11.906, 22.31], [2.901, 2.977, 22.334], [5.805, 2.978, 22.335], [7.251, 7.436, 23.014], [4.344, 7.436, 23.011], [4.34, 10.416, 22.992], [7.245, 10.416, 22.992], [1.449, 1.492, 23.013], [4.358, 1.491, 23.01], [1.447, 4.463, 23.043], [4.351, 4.463, 23.042]]}}, {"contact_face": "(130)", "contact_strains_percent": [-1.7, -1.9], "area_angstrom2": 69.1, "formula": "B55Ga59O89V56", "electron_barrier_eV": 0.44, "hole_barrier_eV": 3.74, "interface_energy_J_per_m2": 2.77, "depth_of_the_deepest_atom_whose_bonding_differs_from_the_bulks_angstrom": 4.6, "k_mesh": [6, 2, 1], "largest_force_eV_per_angstrom": 0.161, "relaxation_settled": true, "thickest_mixed_layer_angstrom": 0.0, "contact_atoms": 111, "contact_atoms_over_3.6_angstrom_from_the_semiconductors": 64, "structure_from_the_learned_potential": {"lattice_angstrom": [[5.808, 0.0, 0.0], [2.884, 11.902, 0.0], [3.413, 4.681, 37.253]], "species": ["B", "B", "B", "B", "V", "V", "V", "V", "V", "V", "V", "V", "B", "B", "B", "B", "B", "B", "B", "B", "V", "V", "V", "V", "V", "B", "V", "V", "V", "B", "B", "O", "O", "O", "O", "Ga", "Ga", "Ga", "O", "Ga", "O", "O", "O", "Ga", "O", "O", "Ga", "Ga", "Ga", "O", "O", "O", "O", "Ga", "O", "Ga", "O", "O", "Ga", "O", "Ga", "Ga", "Ga", "Ga", "Ga", "O", "O", "O", "O", "O", "O", "Ga", "Ga", "Ga", "Ga", "O", "O", "O", "O", "O", "O", "Ga", "Ga", "Ga", "Ga", "O", "O", "O", "O", "O", "O", "Ga", "Ga", "Ga", "Ga", "O", "O", "O", "O", "O", "O", "Ga", "Ga", "Ga", "Ga", "O", "O", "O", "O", "O", "O", "Ga", "Ga", "Ga", "Ga", "O", "O", "O", "O", "O", "O", "Ga", "Ga", "Ga", "Ga", "O", "O", "O", "O", "O", "O", "Ga", "Ga", "Ga", "Ga", "O", "O", "O", "O", "O", "O", "Ga", "Ga", "Ga", "Ga", "O", "O", "O", "O", "O", "O", "Ga", "Ga", "O", "O", "O", "Ga", "Ga", "O", "O", "O", "Ga", "O", "O", "O", "Ga", "O", "O", "O", "Ga", "Ga", "Ga", "Ga", "Ga", "O", "O", "O", "O", "O", "B", "B", "B", "B", "V", "V", "V", "V", "V", "V", "V", "V", "B", "B", "B", "B", "B", "B", "B", "B", "V", "V", "V", "V", "V", "V", "V", "V", "B", "B", "B", "B", "B", "B", "B", "B", "V", "V", "V", "V", "V", "V", "V", "V", "B", "B", "B", "B", "B", "B", "B", "B", "V", "V", "V", "V", "V", "V", "V", "V", "B", "B", "B", "B", "B", "B", "B", "B", "V", "V", "V", "V", "V", "V", "V", "V", "B", "B", "B", "B"], "cartesian_positions_angstrom": [[2.99, 6.701, -15.022], [3.008, 0.733, -15.013], [5.9, 6.705, -15.016], [5.908, 0.736, -14.989], [3.003, 2.954, -14.781], [2.986, 8.909, -14.772], [5.894, 8.915, -14.765], [5.908, 2.952, -14.766], [4.458, 5.143, -14.616], [1.541, 5.137, -14.543], [4.438, 11.082, -14.53], [7.342, 11.073, -14.528], [4.445, 7.36, -14.265], [1.554, 1.4, -14.237], [4.457, 1.404, -14.238], [7.344, 7.339, -14.24], [3.02, 4.47, -13.15], [5.886, 4.449, -13.099], [2.989, 10.393, -13.037], [5.872, 10.392, -12.99], [2.992, 6.661, -12.765], [2.999, 0.699, -12.75], [5.894, 6.674, -12.732], [5.938, 0.744, -12.694], [1.627, 2.981, -12.525], [4.448, 5.108, -12.517], [4.431, 8.794, -12.494], [4.406, 2.948, -12.498], [7.35, 8.837, -12.473], [7.348, 10.981, -12.355], [4.41, 10.945, -12.243], [3.005, 2.077, -11.58], [3.012, 8.094, -11.454], [5.837, 8.062, -11.243], [4.297, 11.758, -11.05], [1.502, 5.711, -10.793], [4.426, 5.707, -10.538], [5.952, 2.623, -10.496], [1.572, 3.881, -10.462], [7.19, 10.787, -10.345], [4.432, 3.827, -10.33], [2.928, 5.914, -9.348], [5.864, 6.056, -9.309], [4.254, 10.973, -9.287], [5.792, 9.905, -9.302], [2.684, 10.026, -9.17], [4.168, 0.856, -9.058], [5.789, 8.026, -9.149], [2.964, 3.745, -9.046], [5.755, 1.858, -8.873], [2.712, 1.936, -8.831], [7.203, 8.05, -7.825], [4.538, 7.872, -7.723], [2.933, 6.976, -7.756], [4.325, 11.793, -7.64], [5.798, 4.906, -7.664], [4.162, 4.119, -7.585], [1.546, 3.933, -7.613], [1.331, 1.831, -7.526], [7.147, 11.845, -7.428], [7.471, 9.998, -7.496], [4.393, 10.808, -6.079], [4.334, 1.123, -6.032], [2.959, 4.11, -6.048], [5.674, 7.818, -6.046], [2.821, 9.839, -6.03], [5.947, 1.983, -6.051], [5.953, 9.757, -6.129], [2.751, 2.095, -6.049], [2.84, 6.063, -6.151], [5.86, 5.924, -6.121], [5.802, 4.873, -4.557], [2.89, 7.029, -4.557], [7.328, 10.013, -4.557], [1.364, 1.888, -4.557], [4.192, 3.996, -4.557], [4.5, 7.906, -4.557], [1.58, 3.888, -4.557], [7.111, 8.013, -4.557], [4.309, 0.045, -4.557], [4.382, 11.857, -4.557], [4.339, 10.824, -3.038], [4.352, 1.078, -3.038], [2.982, 4.062, -3.038], [5.709, 7.839, -3.038], [2.729, 9.947, -3.038], [5.962, 1.955, -3.038], [5.926, 9.839, -3.038], [2.766, 2.062, -3.038], [2.847, 5.996, -3.038], [5.844, 5.906, -3.038], [5.802, 4.873, -1.519], [2.89, 7.029, -1.519], [7.328, 10.013, -1.519], [1.364, 1.888, -1.519], [4.192, 3.996, -1.519], [4.5, 7.906, -1.519], [1.58, 3.888, -1.519], [7.111, 8.013, -1.519], [4.309, 0.045, -1.519], [4.382, 11.857, -1.519], [4.339, 10.824, 0.0], [4.352, 1.078, 0.0], [2.982, 4.062, 0.0], [5.709, 7.839, 0.0], [2.729, 9.947, 0.0], [5.962, 1.955, 0.0], [5.926, 9.839, 0.0], [2.766, 2.062, 0.0], [2.847, 5.996, 0.0], [5.844, 5.906, 0.0], [5.802, 4.873, 1.519], [2.89, 7.029, 1.519], [7.328, 10.013, 1.519], [1.364, 1.888, 1.519], [4.192, 3.996, 1.519], [4.5, 7.906, 1.519], [1.58, 3.888, 1.519], [7.111, 8.013, 1.519], [4.309, 0.045, 1.519], [4.382, 11.857, 1.519], [4.339, 10.824, 3.038], [4.352, 1.078, 3.038], [2.982, 4.062, 3.038], [5.709, 7.839, 3.038], [2.729, 9.947, 3.038], [5.962, 1.955, 3.038], [5.926, 9.839, 3.038], [2.766, 2.062, 3.038], [2.847, 5.996, 3.038], [5.844, 5.906, 3.038], [5.802, 4.873, 4.557], [2.89, 7.029, 4.557], [7.328, 10.013, 4.557], [1.364, 1.888, 4.557], [4.192, 3.996, 4.557], [4.5, 7.906, 4.557], [1.58, 3.888, 4.557], [7.111, 8.013, 4.557], [4.309, 0.045, 4.557], [4.382, 11.857, 4.557], [4.35, 10.822, 6.088], [4.345, 1.07, 6.081], [2.994, 4.082, 6.044], [5.689, 7.835, 6.062], [2.761, 9.893, 6.052], [5.934, 2.002, 6.043], [5.924, 9.808, 6.11], [2.771, 2.091, 6.104], [2.824, 6.002, 6.114], [5.861, 5.917, 6.098], [1.345, 1.864, 7.487], [7.371, 10.006, 7.521], [4.293, 4.045, 7.589], [4.364, 7.892, 7.609], [4.341, 0.028, 7.584], [5.884, 4.936, 7.649], [2.776, 6.993, 7.664], [1.629, 3.904, 7.662], [4.384, 11.84, 7.612], [7.042, 8.035, 7.684], [3.147, 3.982, 9.035], [6.063, 1.937, 9.043], [2.947, 2.102, 9.076], [5.844, 6.08, 9.142], [5.418, 7.949, 9.127], [2.664, 9.932, 9.124], [2.821, 5.861, 9.222], [5.738, 9.795, 9.232], [4.481, 0.936, 9.271], [4.221, 11.0, 9.333], [1.634, 1.453, 10.315], [7.148, 10.606, 10.336], [7.22, 6.052, 10.377], [3.459, 3.858, 11.07], [4.997, 7.797, 11.157], [6.46, 3.754, 11.212], [2.055, 7.758, 11.243], [4.967, 1.62, 11.412], [6.442, 4.881, 12.091], [3.511, 4.838, 12.125], [3.493, 10.632, 12.265], [6.42, 10.634, 12.293], [3.544, 7.001, 12.35], [3.558, 0.904, 12.434], [6.394, 6.979, 12.446], [0.568, 0.88, 12.483], [4.967, 3.161, 12.536], [2.062, 3.132, 12.539], [7.864, 9.094, 12.655], [4.944, 9.089, 12.667], [4.964, 5.402, 12.856], [4.952, 11.264, 12.876], [2.094, 5.408, 12.911], [7.872, 11.252, 12.98], [0.611, 2.465, 14.118], [3.519, 2.462, 14.12], [3.51, 8.404, 14.16], [6.414, 8.419, 14.172], [6.425, 4.69, 14.362], [3.526, 4.678, 14.384], [6.405, 10.62, 14.472], [3.514, 10.617, 14.48], [2.069, 0.903, 14.648], [4.97, 0.906, 14.656], [4.962, 6.846, 14.654], [2.066, 6.846, 14.653], [2.066, 3.123, 14.855], [4.97, 3.125, 14.865], [4.959, 9.063, 14.926], [7.866, 9.067, 14.925], [6.419, 6.168, 16.169], [3.515, 6.168, 16.169], [0.62, 0.232, 16.188], [3.52, 0.23, 16.188], [0.616, 2.455, 16.403], [3.519, 2.453, 16.405], [3.51, 8.386, 16.438], [6.415, 8.386, 16.437], [4.958, 10.567, 16.69], [7.862, 10.569, 16.689], [4.97, 4.611, 16.658], [2.065, 4.609, 16.656], [4.965, 6.828, 16.926], [2.061, 6.827, 16.926], [4.973, 0.895, 16.934], [2.069, 0.896, 16.93], [6.421, 3.938, 18.182], [3.517, 3.939, 18.182], [3.506, 9.89, 18.196], [6.411, 9.89, 18.196], [0.62, 0.217, 18.451], [3.522, 0.217, 18.451], [3.514, 6.157, 18.443], [6.418, 6.157, 18.443], [4.962, 8.326, 18.689], [2.059, 8.326, 18.688], [4.972, 2.383, 18.688], [2.067, 2.383, 18.686], [4.967, 4.601, 18.939], [2.064, 4.601, 18.938], [7.861, 10.555, 18.952], [4.957, 10.556, 18.953], [0.616, 1.71, 20.208], [3.518, 1.711, 20.206], [3.513, 7.65, 20.206], [6.413, 7.65, 20.201], [3.51, 9.879, 20.459], [6.408, 9.877, 20.461], [3.517, 3.931, 20.461], [6.42, 3.929, 20.458], [4.965, 6.092, 20.721], [2.064, 6.089, 20.717], [4.974, 0.159, 20.708], [2.07, 0.154, 20.715], [4.969, 2.37, 20.96], [2.065, 2.37, 20.959], [2.059, 8.305, 20.947], [4.96, 8.316, 20.958]]}, "structure_relaxed_in_r2scan": {"lattice_angstrom": [[5.808, 0.0, 0.0], [2.884, 11.902, 0.0], [3.417, 4.671, 37.302]], "species": ["B", "B", "B", "B", "V", "V", "V", "V", "V", "V", "V", "V", "B", "B", "B", "B", "B", "B", "B", "B", "V", "V", "V", "V", "V", "B", "V", "V", "V", "B", "B", "O", "O", "O", "O", "Ga", "Ga", "Ga", "O", "Ga", "O", "O", "O", "Ga", "O", "O", "Ga", "Ga", "Ga", "O", "O", "O", "O", "Ga", "O", "Ga", "O", "O", "Ga", "O", "Ga", "Ga", "Ga", "Ga", "Ga", "O", "O", "O", "O", "O", "O", "Ga", "Ga", "Ga", "Ga", "O", "O", "O", "O", "O", "O", "Ga", "Ga", "Ga", "Ga", "O", "O", "O", "O", "O", "O", "Ga", "Ga", "Ga", "Ga", "O", "O", "O", "O", "O", "O", "Ga", "Ga", "Ga", "Ga", "O", "O", "O", "O", "O", "O", "Ga", "Ga", "Ga", "Ga", "O", "O", "O", "O", "O", "O", "Ga", "Ga", "Ga", "Ga", "O", "O", "O", "O", "O", "O", "Ga", "Ga", "Ga", "Ga", "O", "O", "O", "O", "O", "O", "Ga", "Ga", "Ga", "Ga", "O", "O", "O", "O", "O", "O", "Ga", "Ga", "O", "O", "O", "Ga", "Ga", "O", "O", "O", "Ga", "O", "O", "O", "Ga", "O", "O", "O", "Ga", "Ga", "Ga", "Ga", "Ga", "O", "O", "O", "O", "O", "B", "B", "B", "B", "V", "V", "V", "V", "V", "V", "V", "V", "B", "B", "B", "B", "B", "B", "B", "B", "V", "V", "V", "V", "V", "V", "V", "V", "B", "B", "B", "B", "B", "B", "B", "B", "V", "V", "V", "V", "V", "V", "V", "V", "B", "B", "B", "B", "B", "B", "B", "B", "V", "V", "V", "V", "V", "V", "V", "V", "B", "B", "B", "B", "B", "B", "B", "B", "V", "V", "V", "V", "V", "V", "V", "V", "B", "B", "B", "B"], "cartesian_positions_angstrom": [[2.991, 6.702, -15.049], [3.012, 0.737, -15.051], [5.905, 6.709, -15.041], [5.914, 0.746, -15.029], [3.015, 2.958, -14.802], [2.992, 8.92, -14.796], [5.899, 8.926, -14.787], [5.916, 2.964, -14.797], [4.457, 5.152, -14.632], [1.537, 5.139, -14.54], [4.44, 11.088, -14.564], [7.35, 11.08, -14.57], [4.448, 7.375, -14.303], [1.562, 1.412, -14.279], [4.463, 1.413, -14.281], [7.349, 7.355, -14.265], [3.014, 4.486, -13.147], [5.889, 4.46, -13.08], [2.992, 10.387, -13.076], [5.878, 10.391, -13.022], [3.01, 6.69, -12.814], [3.023, 0.701, -12.81], [5.886, 6.708, -12.789], [5.938, 0.743, -12.778], [1.631, 2.96, -12.564], [4.446, 5.152, -12.528], [4.415, 8.796, -12.492], [4.395, 2.952, -12.534], [7.361, 8.834, -12.491], [7.351, 10.988, -12.364], [4.42, 10.967, -12.274], [3.015, 2.052, -11.601], [3.015, 8.086, -11.431], [5.827, 8.07, -11.216], [4.28, 11.68, -11.044], [1.525, 5.651, -10.981], [4.439, 5.704, -10.539], [5.952, 2.619, -10.515], [1.581, 3.871, -10.47], [7.224, 10.759, -10.35], [4.441, 3.82, -10.316], [2.943, 5.903, -9.315], [5.844, 6.06, -9.262], [4.282, 10.943, -9.27], [5.827, 9.878, -9.224], [2.711, 10.0, -9.132], [4.143, 0.826, -9.078], [5.793, 7.995, -9.137], [2.963, 3.774, -9.056], [5.753, 1.823, -8.894], [2.732, 1.958, -8.801], [7.182, 8.03, -7.754], [4.525, 7.886, -7.691], [2.931, 6.964, -7.756], [4.338, 11.796, -7.634], [5.79, 4.93, -7.678], [4.171, 4.102, -7.565], [1.534, 3.931, -7.596], [1.314, 1.838, -7.549], [7.143, 11.84, -7.42], [7.459, 9.993, -7.504], [4.389, 10.81, -6.088], [4.328, 1.118, -6.048], [2.957, 4.101, -6.069], [5.677, 7.82, -6.069], [2.808, 9.861, -6.015], [5.951, 1.959, -6.038], [5.95, 9.767, -6.092], [2.747, 2.091, -6.021], [2.846, 6.054, -6.135], [5.849, 5.923, -6.105], [5.802, 4.873, -4.557], [2.89, 7.029, -4.557], [7.328, 10.013, -4.557], [1.364, 1.888, -4.557], [4.192, 3.996, -4.557], [4.5, 7.906, -4.557], [1.58, 3.888, -4.557], [7.111, 8.013, -4.557], [4.309, 0.045, -4.557], [4.382, 11.857, -4.557], [4.339, 10.824, -3.038], [4.352, 1.078, -3.038], [2.982, 4.062, -3.038], [5.709, 7.839, -3.038], [2.729, 9.947, -3.038], [5.962, 1.955, -3.038], [5.926, 9.839, -3.038], [2.766, 2.062, -3.038], [2.847, 5.996, -3.038], [5.844, 5.906, -3.038], [5.802, 4.873, -1.519], [2.89, 7.029, -1.519], [7.328, 10.013, -1.519], [1.364, 1.888, -1.519], [4.192, 3.996, -1.519], [4.5, 7.906, -1.519], [1.58, 3.888, -1.519], [7.111, 8.013, -1.519], [4.309, 0.045, -1.519], [4.382, 11.857, -1.519], [4.339, 10.824, 0.0], [4.352, 1.078, 0.0], [2.982, 4.062, 0.0], [5.709, 7.839, 0.0], [2.729, 9.947, 0.0], [5.962, 1.955, 0.0], [5.926, 9.839, 0.0], [2.766, 2.062, 0.0], [2.847, 5.996, 0.0], [5.844, 5.906, 0.0], [5.802, 4.873, 1.519], [2.89, 7.029, 1.519], [7.328, 10.013, 1.519], [1.364, 1.888, 1.519], [4.192, 3.996, 1.519], [4.5, 7.906, 1.519], [1.58, 3.888, 1.519], [7.111, 8.013, 1.519], [4.309, 0.045, 1.519], [4.382, 11.857, 1.519], [4.339, 10.824, 3.038], [4.352, 1.078, 3.038], [2.982, 4.062, 3.038], [5.709, 7.839, 3.038], [2.729, 9.947, 3.038], [5.962, 1.955, 3.038], [5.926, 9.839, 3.038], [2.766, 2.062, 3.038], [2.847, 5.996, 3.038], [5.844, 5.906, 3.038], [5.802, 4.873, 4.557], [2.89, 7.029, 4.557], [7.328, 10.013, 4.557], [1.364, 1.888, 4.557], [4.192, 3.996, 4.557], [4.5, 7.906, 4.557], [1.58, 3.888, 4.557], [7.111, 8.013, 4.557], [4.309, 0.045, 4.557], [4.382, 11.857, 4.557], [4.348, 10.826, 6.096], [4.345, 1.061, 6.094], [2.998, 4.074, 6.065], [5.686, 7.841, 6.096], [2.753, 9.919, 6.036], [5.937, 1.986, 6.032], [5.921, 9.82, 6.083], [2.768, 2.085, 6.082], [2.824, 5.99, 6.095], [5.846, 5.916, 6.085], [1.336, 1.872, 7.504], [7.373, 9.993, 7.532], [4.282, 4.048, 7.597], [4.342, 7.894, 7.615], [4.326, 0.01, 7.572], [5.875, 4.945, 7.652], [2.756, 6.982, 7.649], [1.621, 3.905, 7.638], [4.375, 11.854, 7.594], [7.047, 8.041, 7.609], [3.142, 3.969, 9.056], [6.032, 1.953, 9.034], [2.925, 2.086, 9.066], [5.83, 6.116, 9.098], [5.308, 7.957, 9.199], [2.676, 9.917, 9.117], [2.78, 5.847, 9.182], [5.735, 9.789, 9.209], [4.478, 0.914, 9.283], [4.218, 11.013, 9.327], [1.611, 1.415, 10.325], [7.161, 10.604, 10.365], [7.197, 6.093, 10.367], [3.452, 3.866, 11.07], [4.983, 7.791, 11.169], [6.464, 3.733, 11.247], [2.087, 7.75, 11.259], [4.981, 1.629, 11.447], [6.44, 4.884, 12.051], [3.519, 4.843, 12.103], [3.494, 10.602, 12.297], [6.425, 10.627, 12.306], [3.541, 6.988, 12.394], [3.561, 0.906, 12.476], [6.423, 6.962, 12.474], [0.575, 0.852, 12.519], [4.991, 3.166, 12.577], [2.052, 3.151, 12.598], [7.871, 9.073, 12.697], [4.959, 9.083, 12.689], [4.97, 5.396, 12.88], [4.955, 11.265, 12.863], [2.103, 5.408, 12.933], [7.874, 11.247, 13.008], [0.618, 2.461, 14.148], [3.529, 2.46, 14.147], [3.521, 8.41, 14.186], [6.418, 8.424, 14.198], [6.432, 4.692, 14.399], [3.528, 4.68, 14.415], [6.414, 10.623, 14.496], [3.514, 10.623, 14.509], [2.078, 0.905, 14.668], [4.979, 0.91, 14.68], [4.971, 6.853, 14.668], [2.074, 6.856, 14.669], [2.072, 3.123, 14.881], [4.979, 3.134, 14.889], [4.966, 9.074, 14.941], [7.873, 9.076, 14.942], [6.427, 6.174, 16.189], [3.524, 6.175, 16.188], [0.627, 0.239, 16.215], [3.529, 0.235, 16.215], [0.624, 2.462, 16.427], [3.526, 2.462, 16.425], [3.518, 8.394, 16.457], [6.422, 8.395, 16.45], [4.964, 10.572, 16.714], [7.87, 10.574, 16.714], [4.978, 4.614, 16.675], [2.074, 4.611, 16.675], [4.974, 6.837, 16.946], [2.069, 6.837, 16.945], [4.981, 0.905, 16.957], [2.078, 0.906, 16.952], [6.43, 3.942, 18.204], [3.527, 3.942, 18.204], [3.515, 9.894, 18.223], [6.419, 9.893, 18.223], [0.626, 0.224, 18.474], [3.53, 0.223, 18.473], [3.521, 6.164, 18.464], [6.427, 6.164, 18.46], [4.969, 8.324, 18.715], [2.067, 8.327, 18.715], [4.981, 2.38, 18.712], [2.076, 2.378, 18.709], [4.977, 4.603, 18.957], [2.072, 4.6, 18.956], [7.869, 10.556, 18.974], [4.966, 10.556, 18.975], [0.625, 1.704, 20.233], [3.527, 1.706, 20.232], [3.523, 7.646, 20.231], [6.421, 7.644, 20.228], [3.519, 9.879, 20.484], [6.417, 9.876, 20.486], [3.525, 3.934, 20.482], [6.429, 3.93, 20.482], [4.973, 6.084, 20.742], [2.073, 6.083, 20.73], [4.982, 0.155, 20.738], [2.077, 0.148, 20.747], [4.979, 2.37, 20.982], [2.073, 2.367, 20.981], [2.069, 8.304, 20.971], [4.972, 8.313, 20.986]]}}], "notes_on_the_results": {"notes": ["the search could add or remove atoms at the chemical potentials given, as if from a reservoir, and the interface energy includes what that gained; had the two crystals been their only source, with pure elements left over, the same cells would give 2.72 J/m², or less if those elements reacted in turn", "the valence edge is the highest level on the k-mesh, without spin–orbit coupling, so the gap and the hole barrier may be a little over this method's converged values"]}, "run_times": ["structure search with the learned potential PET-MAD, 3 runs (259 to 278 atoms): 1,366 to 1,590 s each on 16 vCPUs (AMD EPYC).", "r²SCAN relaxation, 3 runs (259 to 278 atoms): 534 to 1,074 s each on 16 vCPUs (AMD EPYC).", "r²SCAN single point (278 atoms): 965 s on 60 vCPUs (AMD EPYC).", "r²SCAN single point (278 atoms): 297 s on 60 vCPUs (Intel Xeon).", "r²SCAN single point (259 atoms): 303 s on 16 vCPUs (AMD EPYC)."]}